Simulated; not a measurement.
{"formula": "NiPd6Al", "space_group": "Cmmm", "property": "Bader charges", "method": {"name": "r²SCAN, with Bader's analysis of the density", "program": "our DFT code", "known_error": "In our tests on over 100 crystals, our DFT code's and VASP's mean charges of an element differed by 0.01 e in the median, and by about 0.3 e at most, in perchlorates, where our DFT code's match a calculation with all the electrons."}, "notes": ["Sites are numbered by element in the order of the structure's list, and are given only where an element's atoms differ by 0.05 e or more.", "A Bader charge is not an oxidation state: in a salt it's usually smaller, and in an alloy it also counts how the atoms share the space.", "Our own script averages the atoms' charges, and gives any maximum of the density on a bond between two like atoms of a non-metal or metalloid to those atoms.", "Electrons between the atoms, as in an electride, count as an atom's unless the density has a maximum there.", "The remaining notes are on the crystal's structure and ground state.", "r²SCAN can give a metal moments that are too large, or that the real one lacks, and can choose the wrong order."], "values": {"mean_charges_e": {"Ni": 0.41, "Pd": -0.39, "Al": 1.93}, "charges_of_unlike_sites_e": {"Pd1": -0.4, "Pd2": -0.59, "Pd3": -0.18}, "mean_basin_volumes_Å3": {"Ni": 11.2, "Pd": 16.3, "Al": 6.2}}, "structure": {"cell": {"a": 7.391, "b": 7.785, "c": 3.999}, "sites": [["Ni", "2a", 0, 0, 0], ["Pd", "4e", 0.25, 0.25, 0], ["Pd", "4h", 0.2946, 0, 0.5], ["Pd", "4j", 0, 0.208, 0.5], ["Al", "2b", 0.5, 0, 0]], "relaxed_in": "r²SCAN", "starting_structure": "a calculated one from the Alexandria database"}, "ground_state": {"method": "r²SCAN", "program": "our DFT code", "energy_above_hull_meV_per_atom": 54, "magnetic_order": "antiferromagnetic"}, "run_times": {"this_property": ["Our DFT code, r²SCAN single point with Bader charges, with its SCF unconverged (16 atoms, 384 k-points, spin-polarised): 5.2 min on 16 vCPUs (AMD EPYC).", "Our DFT code, r²SCAN single point with Bader charges (16 atoms, 384 k-points, spin-polarised): 7.6 min on 32 vCPUs (AMD EPYC).", "Together these used 5.4 vCPU-hours."]}}